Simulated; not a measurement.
{"material": "Al(001) on Mo₂C(111) (ζ-Fe₂N structure)", "family": "metal films on ceramics with which they would react", "design": {"metal": "Al(001)", "substrate": "Mo2C(111)"}, "interface": "Al(001) on Mo₂C(111) (ζ-Fe₂N structure)", "metal_structure": "fcc", "model": "A clean film on a clean face, at 0 K. It is strained to a common cell with at least six of its atoms to a layer, and never to a smaller one or a multiple of that, even where the two lattices match, so it usually meets the face at many different sites. The work of adhesion is the work to part them, or twice the metal's surface energy if that is less. The contact angle follows from it by the Young–Dupré equation.", "method": "r²SCAN+rVV10 with PAW at 450 eV, in the DFT code. The learned potential PET-MAD searched for the face's reconstruction and the film's placing, and DFT relaxed the lowest that it found, with the ceramic's lower half held and the film's outer layers rigid. There is no dipole correction. Each material's crystal and surface energy, and an insulator's band edges, were calculated once beforehand, and aren't among this design's timed runs.", "check_against_measurements": {"summary": "This method failed its check. On 45 pairs that would react, changes in the work of adhesion were 1.3 J/m² from those of liquid drops, mostly read at second hand, where 0.45 was allowed and predicting none gives 0.94. Under half of the large changes had the right sign. The drops' works were divided by 0.78, for temperature. A real drop lies on the products of its reaction, while this film lies on the unreacted crystal. The angle was not scored, and the height and any barrier are unchecked.", "properties": {}}, "caution": "Some of these results are doubtful; see the notes after them.", "work_of_adhesion_J_per_m2": 2.39, "work_to_part_J_per_m2": 3.4, "work_to_part_before_sides_relax_J_per_m2": 4.28, "work_to_part_by_PET_MAD_J_per_m2": 2.96, "given_back_as_sides_relax_J_per_m2": {"film": 0.48, "ceramic": 0.41}, "contact_angle_degrees": 0, "metal_surface_energy_J_per_m2": 1.2, "ceramic_surface_energy_mean_of_both_faces_J_per_m2": 3.09, "first_layer_above_highest_ceramic_atom_angstrom": 1.06, "first_layer_to_nearest_ceramic_atom": {"Al–Mo": {"least_angstrom": 2.56, "mean_angstrom": 2.68, "film_atoms": 12, "film_atoms_near_the_least": 12, "near_means_within_angstrom": 0.35}, "Al–C": {"least_angstrom": 2.14, "mean_angstrom": 2.83, "film_atoms": 12, "film_atoms_near_the_least": 3, "near_means_within_angstrom": 0.35}}, "in_the_top_angstrom_of_a_cell_of_the_bare_face": "3 Mo and 2 C", "area_angstrom2": 98.0, "film_principal_strains": [0.0658, -0.0375], "angle_as_laid_between_film_shortest_in_plane_bond_and_face_shortest_repeat_degrees": 12.3, "k_mesh": [3, 2, 1], "crystals": ["Mo₂C is indexed in Pbcn, with a = 4.718 Å, b = 6.040 Å, c = 5.197 Å, as DFT relaxed it. It started from the Materials Project's entry mp-1552, which PET-MAD relaxed first."], "structure_relaxed_by_PET_MAD": {"cell_angstrom": [[3.848, 6.978, 0.0], [-10.191, 6.978, 0.0], [0.0, 0.0, 27.006]], "elements": ["Mo", "Mo", "Mo", "Mo", "Mo", "Mo", "C", "C", "C", "C", "Mo", "Mo", "Mo", "Mo", "C", "C", "C", "C", "Mo", "Mo", "Mo", "Mo", "Mo", "Mo", "Mo", "Mo", "Mo", "Mo", "Mo", "Mo", "C", "C", "C", "C", "Mo", "Mo", "Mo", "Mo", "C", "C", "C", "C", "Mo", "Mo", "Mo", "Mo", "Mo", "Mo", "Mo", "Mo", "Mo", "Mo", "Mo", "Mo", "C", "C", "C", "C", "Mo", "Mo", "Mo", "Mo", "C", "C", "C", "C", "Mo", "Mo", "Mo", "Mo", "Mo", "Mo", "Al", "Al", "Al", "Al", "Al", "Al", "Al", "Al", "Al", "Al", "Al", "Al", "Al", "Al", "Al", "Al", "Al", "Al", "Al", "Al", "Al", "Al", "Al", "Al", "Al", "Al", "Al", "Al", "Al", "Al", "Al", "Al", "Al", "Al", "Al", "Al", "Al", "Al", "Al", "Al", "Al", "Al", "Al", "Al", "Al", "Al", "Al", "Al"], "positions_angstrom": [[-7.443, 7.814, 5.5], [-0.423, 7.814, 5.5], [-4.638, 7.441, 6.064], [2.382, 7.441, 6.064], [-2.413, 5.487, 6.278], [-5.585, 12.465, 6.278], [-6.003, 9.079, 6.064], [-2.832, 2.102, 6.064], [2.575, 5.328, 6.086], [-4.445, 5.328, 6.086], [0.549, 5.262, 6.608], [-6.471, 5.262, 6.608], [-7.503, 10.36, 6.91], [-4.332, 3.382, 6.91], [0.608, 3.217, 6.891], [-2.564, 10.195, 6.891], [-0.928, 6.743, 7.039], [-7.948, 6.743, 7.039], [-4.608, 10.121, 7.264], [-1.436, 3.144, 7.264], [-9.464, 8.181, 7.472], [-2.444, 8.181, 7.472], [-6.464, 7.887, 8.03], [0.555, 7.887, 8.03], [2.688, 6.031, 8.271], [-4.332, 6.031, 8.271], [-1.433, 5.739, 8.809], [-4.605, 12.717, 8.809], [0.778, 3.809, 9.06], [-2.394, 10.786, 9.06], [-9.906, 7.17, 9.286], [-2.886, 7.17, 9.286], [-1.3, 3.682, 9.286], [-4.472, 10.659, 9.286], [-6.55, 10.526, 9.51], [-3.379, 3.549, 9.51], [-4.308, 8.636, 9.857], [-1.14, 1.658, 9.868], [-6.38, 8.476, 10.06], [0.636, 8.504, 10.086], [2.199, 4.998, 10.057], [-4.832, 4.973, 10.1], [-8.458, 8.34, 10.261], [-1.45, 8.377, 10.277], [0.755, 6.449, 10.545], [-6.279, 6.421, 10.585], [-6.53, 13.11, 11.058], [-3.365, 6.141, 11.036], [-1.151, 4.304, 11.314], [-4.332, 11.282, 11.337], [1.787, 3.937, 11.823], [-5.224, 3.986, 11.951], [-6.241, 8.972, 12.093], [0.807, 9.034, 12.113], [0.298, 5.396, 12.333], [-6.738, 5.366, 12.419], [-8.298, 8.857, 12.29], [-1.266, 8.948, 12.34], [-0.169, 1.783, 12.479], [-3.345, 8.762, 12.429], [-1.129, 6.943, 12.878], [-8.194, 6.846, 12.869], [3.822, 6.741, 13.165], [-3.223, 6.819, 13.061], [-4.833, 10.162, 13.035], [-1.617, 3.189, 13.108], [1.776, 6.612, 13.181], [-5.276, 6.572, 13.311], [-6.31, 11.597, 13.44], [-2.946, 4.801, 13.46], [-0.066, 4.222, 14.017], [-3.501, 11.224, 14.195], [-1.42, 6.054, 15.412], [-1.018, 10.993, 14.982], [-2.358, 8.732, 14.988], [-5.265, 9.074, 14.808], [-0.215, 13.419, 15.66], [-3.061, 13.725, 15.365], [-5.351, 12.4, 15.794], [-8.097, 12.242, 15.426], [-4.297, 16.415, 14.333], [-6.922, 15.031, 15.103], [0.442, 7.915, 15.02], [1.63, 10.415, 15.531], [0.354, 6.21, 17.43], [2.284, 9.09, 17.639], [-0.497, 9.093, 17.256], [-2.993, 8.005, 17.557], [1.573, 12.128, 17.713], [-1.202, 11.762, 17.604], [-3.77, 10.583, 16.988], [-6.756, 10.388, 17.275], [-1.933, 14.706, 17.538], [-4.804, 14.978, 17.024], [-7.08, 13.368, 17.616], [-5.851, 17.454, 16.606], [-1.313, 6.948, 19.512], [0.612, 10.436, 19.512], [-2.049, 9.855, 19.512], [-4.71, 9.273, 19.512], [-0.125, 13.344, 19.512], [-2.786, 12.762, 19.512], [-5.446, 12.181, 19.512], [-8.107, 11.599, 19.512], [-3.522, 15.669, 19.512], [-6.183, 15.088, 19.512], [1.348, 7.529, 19.512], [3.272, 11.018, 19.512], [0.386, 5.785, 21.506], [2.31, 9.273, 21.506], [-0.35, 8.692, 21.506], [-3.011, 8.11, 21.506], [1.574, 12.181, 21.506], [-1.087, 11.599, 21.506], [-3.748, 11.018, 21.506], [-6.408, 10.436, 21.506], [-1.823, 14.506, 21.506], [-4.484, 13.925, 21.506], [-7.145, 13.344, 21.506], [-5.22, 16.832, 21.506]]}, "structure_relaxed_by_DFT": {"cell_angstrom": [[3.848, 6.978, 0.0], [-10.191, 6.978, 0.0], [0.0, 0.0, 27.006]], "elements": ["Mo", "Mo", "Mo", "Mo", "Mo", "Mo", "C", "C", "C", "C", "Mo", "Mo", "Mo", "Mo", "C", "C", "C", "C", "Mo", "Mo", "Mo", "Mo", "Mo", "Mo", "Mo", "Mo", "Mo", "Mo", "Mo", "Mo", "C", "C", "C", "C", "Mo", "Mo", "Mo", "Mo", "C", "C", "C", "C", "Mo", "Mo", "Mo", "Mo", "Mo", "Mo", "Mo", "Mo", "Mo", "Mo", "Mo", "Mo", "C", "C", "C", "C", "Mo", "Mo", "Mo", "Mo", "C", "C", "C", "C", "Mo", "Mo", "Mo", "Mo", "Mo", "Mo", "Al", "Al", "Al", "Al", "Al", "Al", "Al", "Al", "Al", "Al", "Al", "Al", "Al", "Al", "Al", "Al", "Al", "Al", "Al", "Al", "Al", "Al", "Al", "Al", "Al", "Al", "Al", "Al", "Al", "Al", "Al", "Al", "Al", "Al", "Al", "Al", "Al", "Al", "Al", "Al", "Al", "Al", "Al", "Al", "Al", "Al", "Al", "Al"], "positions_angstrom": [[-7.443, 7.814, 5.5], [-0.423, 7.814, 5.5], [-4.638, 7.441, 6.064], [2.382, 7.441, 6.064], [-2.413, 5.487, 6.278], [-5.585, 12.465, 6.278], [-6.003, 9.079, 6.064], [-2.832, 2.102, 6.064], [2.575, 5.328, 6.086], [-4.445, 5.328, 6.086], [0.549, 5.262, 6.608], [-6.471, 5.262, 6.608], [-7.503, 10.36, 6.91], [-4.332, 3.382, 6.91], [0.608, 3.217, 6.891], [-2.564, 10.195, 6.891], [-0.928, 6.743, 7.039], [-7.948, 6.743, 7.039], [-4.608, 10.121, 7.264], [-1.436, 3.144, 7.264], [-9.464, 8.181, 7.472], [-2.444, 8.181, 7.472], [-6.464, 7.887, 8.03], [0.555, 7.887, 8.03], [2.688, 6.031, 8.271], [-4.332, 6.031, 8.271], [-1.433, 5.739, 8.809], [-4.605, 12.717, 8.809], [0.778, 3.809, 9.06], [-2.394, 10.786, 9.06], [-9.906, 7.17, 9.286], [-2.886, 7.17, 9.286], [-1.3, 3.682, 9.286], [-4.472, 10.659, 9.286], [-6.55, 10.526, 9.51], [-3.379, 3.549, 9.51], [-4.3, 8.629, 9.85], [-1.125, 1.659, 9.875], [-6.382, 8.488, 10.064], [0.646, 8.511, 10.089], [2.198, 4.989, 10.065], [-4.839, 4.968, 10.104], [-8.469, 8.35, 10.307], [-1.447, 8.374, 10.295], [0.75, 6.434, 10.524], [-6.287, 6.417, 10.548], [-6.528, 13.11, 11.081], [-3.364, 6.133, 11.052], [-1.169, 4.326, 11.308], [-4.361, 11.305, 11.322], [1.765, 3.957, 11.809], [-5.24, 4.004, 11.92], [-6.238, 8.972, 12.089], [0.786, 9.068, 12.102], [0.301, 5.406, 12.322], [-6.746, 5.389, 12.379], [-8.293, 8.871, 12.316], [-1.276, 8.939, 12.34], [-0.178, 1.792, 12.452], [-3.34, 8.77, 12.421], [-1.137, 6.92, 12.849], [-8.216, 6.856, 12.88], [3.801, 6.757, 13.191], [-3.232, 6.826, 13.044], [-4.828, 10.185, 13.019], [-1.602, 3.227, 13.076], [1.756, 6.66, 13.163], [-5.295, 6.627, 13.264], [-6.348, 11.573, 13.424], [-2.963, 4.799, 13.464], [-0.047, 4.236, 14.017], [-3.481, 11.244, 14.131], [-1.439, 6.028, 15.374], [-1.015, 10.949, 15.005], [-2.384, 8.706, 15.004], [-5.278, 9.136, 14.833], [-0.243, 13.431, 15.619], [-3.06, 13.745, 15.33], [-5.336, 12.429, 15.727], [-8.089, 12.261, 15.418], [-4.29, 16.429, 14.373], [-6.884, 15.066, 15.105], [0.439, 7.91, 15.032], [1.621, 10.388, 15.483], [0.334, 6.215, 17.389], [2.263, 9.129, 17.586], [-0.5, 9.049, 17.273], [-3.008, 8.01, 17.518], [1.535, 12.128, 17.634], [-1.206, 11.756, 17.557], [-3.72, 10.621, 16.97], [-6.686, 10.432, 17.288], [-1.92, 14.697, 17.496], [-4.764, 14.965, 17.029], [-7.085, 13.424, 17.557], [-5.831, 17.477, 16.68], [-1.335, 6.979, 19.424], [0.59, 10.468, 19.424], [-2.071, 9.887, 19.424], [-4.732, 9.305, 19.424], [-0.147, 13.375, 19.424], [-2.808, 12.794, 19.424], [-5.468, 12.212, 19.424], [-8.129, 11.631, 19.424], [-3.544, 15.701, 19.424], [-6.205, 15.12, 19.424], [1.326, 7.561, 19.424], [3.25, 11.05, 19.424], [0.364, 5.816, 21.418], [2.288, 9.305, 21.418], [-0.372, 8.724, 21.418], [-3.033, 8.142, 21.418], [1.552, 12.212, 21.418], [-1.109, 11.631, 21.418], [-3.77, 11.05, 21.418], [-6.43, 10.468, 21.418], [-1.845, 14.538, 21.418], [-4.506, 13.957, 21.418], [-7.167, 13.375, 21.418], [-5.242, 16.864, 21.418]]}, "work_of_adhesion_is_capped": "The calculated work to part is larger than the metal's own work of cohesion, so the work of adhesion is the latter. The work to part is the interface's, and a margin of under about 0.1 J/m² doesn't settle which would break first.", "notes_on_the_results": {"warnings": ["The first layer's atoms have moved sideways against one another by 0.9 Å in rms, so that layer has turned or rearranged under the rest of the film, and the results are for that structure. In PET-MAD this placing takes 2.96 J/m² to part, against a median of 2.92 for all 16.", "The ceramic's top, from which the height is taken, is at its highest Mo, and 0.27 Å above the bare face's. Of the atoms in its outer 1 Å, 6 of 7 Mo have risen by 0.13 to 0.28 Å and 3 of 4 C have sunk by 0.22 to 0.27 Å. The rest have kept their heights within 0.1 Å.", "By PET-MAD's energies of known phases, these two would react, by 0.29 eV an atom. This is their contact before any new phase has grown."]}, "run_times": ["search of a film's placings with PET-MAD (120 atoms): 143 s on 16 vCPUs (Intel Xeon).", "r²SCAN+rVV10 relaxation of a slab, 6 runs (48 to 120 atoms): 57 to 474 s each on 16 vCPUs (AMD EPYC, Intel Xeon)."]}